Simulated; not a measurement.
{"formula": "C4H4N6O4", "space_group": "P2_1/c", "property": "electric field gradients and quadrupole couplings", "method": {"name": "r²SCAN+rVV10", "program": "dft", "known_error": "In our tests on 74 crystals, 83 quadrupole couplings of various elements lay typically 10% from the measured ones, and within 25% four times in five, though small ones can be far off."}, "notes": ["The gradients are for atoms at rest. Vzz is the tensor's principal value of largest size. A coupling is the size of eQVzz/h, for the isotope's tabulated quadrupole moment Q (Stone, IAEA, INDC(NDS)-0833, 2021). A site's number counts its element's sites in the structure's order.", "Our tests had no ²H, and no ¹⁴N in a molecule. Where water or a CH₃, NH₃ or NH₄ group turns, a measured coupling is an average, and can be far smaller."], "caution": "Some of these results are doubtful; see the notes after them.", "values": {"sites": {"C1": {"Vzz_1e21_V_per_m2": 2.17, "asymmetry": 0.26}, "C2": {"Vzz_1e21_V_per_m2": 2.81, "asymmetry": 0.05}, "C3": {"Vzz_1e21_V_per_m2": 2.12, "asymmetry": 0.17}, "C4": {"Vzz_1e21_V_per_m2": 2.83, "asymmetry": 0.05}, "H1": {"Vzz_1e21_V_per_m2": 3.14, "asymmetry": 0.13, "isotope": "2H", "quadrupole_coupling_size_MHz": 0.217, "highest_NQR_line_MHz": 0.17}, "H2": {"Vzz_1e21_V_per_m2": 3.51, "asymmetry": 0.12, "isotope": "2H", "quadrupole_coupling_size_MHz": 0.242, "highest_NQR_line_MHz": 0.189}, "H3": {"Vzz_1e21_V_per_m2": 3.45, "asymmetry": 0.13, "isotope": "2H", "quadrupole_coupling_size_MHz": 0.238, "highest_NQR_line_MHz": 0.186}, "H4": {"Vzz_1e21_V_per_m2": 3.44, "asymmetry": 0.14, "isotope": "2H", "quadrupole_coupling_size_MHz": 0.238, "highest_NQR_line_MHz": 0.186}, "O1": {"Vzz_1e21_V_per_m2": -20.9, "asymmetry": 0.85, "isotope": "17O", "quadrupole_coupling_size_MHz": 12.9, "highest_NQR_line_MHz": 3.5}, "O2": {"Vzz_1e21_V_per_m2": -21.3, "asymmetry": 0.81, "isotope": "17O", "quadrupole_coupling_size_MHz": 13.2, "highest_NQR_line_MHz": 3.59}, "O3": {"Vzz_1e21_V_per_m2": -20.8, "asymmetry": 0.84, "isotope": "17O", "quadrupole_coupling_size_MHz": 12.9, "highest_NQR_line_MHz": 3.5}, "O4": {"Vzz_1e21_V_per_m2": -21.8, "asymmetry": 0.74, "isotope": "17O", "quadrupole_coupling_size_MHz": 13.5, "highest_NQR_line_MHz": 3.73}, "N1": {"Vzz_1e21_V_per_m2": -5.41, "asymmetry": 0.62, "Vzz_axis": "at 90° to the line to its nearest atom, an H", "isotope": "14N", "quadrupole_coupling_size_MHz": 2.67, "highest_NQR_line_MHz": 2.42}, "N2": {"Vzz_1e21_V_per_m2": -1.9, "asymmetry": 0.7, "Vzz_axis": "at 63° to its shortest bond (to O)", "isotope": "14N", "quadrupole_coupling_size_MHz": 0.94, "highest_NQR_line_MHz": 0.869}, "N3": {"Vzz_1e21_V_per_m2": -10.9, "asymmetry": 0.43, "Vzz_axis": "at 60° to its shortest bond (to C)", "isotope": "14N", "quadrupole_coupling_size_MHz": 5.39, "highest_NQR_line_MHz": 4.62}, "N4": {"Vzz_1e21_V_per_m2": -7.55, "asymmetry": 0.47, "Vzz_axis": "at 60° to its shortest bond (to C)", "isotope": "14N", "quadrupole_coupling_size_MHz": 3.73, "highest_NQR_line_MHz": 3.24}, "N5": {"Vzz_1e21_V_per_m2": -1.93, "asymmetry": 0.54, "Vzz_axis": "at 58° to its shortest bond (to O)", "isotope": "14N", "quadrupole_coupling_size_MHz": 0.954, "highest_NQR_line_MHz": 0.845}, "N6": {"Vzz_1e21_V_per_m2": -5.83, "asymmetry": 0.53, "Vzz_axis": "at 89° to the line to its nearest atom, an H", "isotope": "14N", "quadrupole_coupling_size_MHz": 2.88, "highest_NQR_line_MHz": 2.54}}}, "structure": {"cell": {"a": 8.961, "b": 12.795, "c": 6.243, "beta": 106.11}, "sites": [["C", "4e", 0.0387, 0.1145, 0.271], ["C", "4e", 0.0907, 0.2217, 0.2819], ["C", "4e", 0.2745, 0.0567, 0.2605], ["C", "4e", 0.3349, 0.1624, 0.2821], ["H", "4e", 0.0452, 0.1234, 0.7776], ["H", "4e", 0.1131, 0.705, 0.7287], ["H", "4e", 0.4409, 0.6327, 0.2173], ["H", "4e", 0.5105, 0.2638, 0.3024], ["O", "4e", 0.1577, 0.494, 0.2552], ["O", "4e", 0.2057, 0.6566, 0.209], ["O", "4e", 0.3048, 0.6196, 0.702], ["O", "4e", 0.4933, 0.0198, 0.7398], ["N", "4e", -0.0003, 0.6963, 0.7194], ["N", "4e", 0.1167, 0.5862, 0.2317], ["N", "4e", 0.1308, 0.037, 0.2565], ["N", "4e", 0.2383, 0.2405, 0.2902], ["N", "4e", 0.367, 0.533, 0.7397], ["N", "4e", 0.4799, 0.1873, 0.2924]], "relaxed_in": "r²SCAN+rVV10", "starting_structure": "a measured one from the Crystallography Open Database"}, "ground_state": {"method": "r²SCAN+rVV10", "program": "dft", "energy_above_hull_meV_per_atom": 463, "magnetic_order": "none"}, "notes_on_the_results": {"notes": ["By Löwdin's projections, N3's p orbital along the axis of Vzz holds 1.61 electrons, and the two across it 1.11 each on average; N4's p orbital along the axis of Vzz holds 1.59 electrons, and the two across it 1.19 each on average; N6's p orbital along the axis of Vzz holds 1.59 electrons, and the two across it 1.29 each on average. These counts move charge from anions to cations, so they compare only between sites with like neighbours, and to about 0.03 electron. In our tests such counts followed large changes of a gradient, but not always those of about 10%.", "Where the asymmetry is near 1, Vzz's sign and axis say little.", "The remaining notes are on the crystal's structure and ground state.", "Its volume ends 6% smaller than in the measured structure from which it began. The calculation leaves out thermal and zero-point expansion.", "In our tests on crystals of molecules, so narrow a gap in r²SCAN+rVV10 was typically 25 to 40% narrower than HSE06's, which may itself be too narrow."]}, "run_times": {"this_property": ["r²SCAN+rVV10 single point with electric field gradients (72 atoms, 60 k-points): 34 s on 16 vCPUs (Intel Xeon).", "r²SCAN+rVV10 single point (72 atoms, 60 k-points): 57 s on 16 vCPUs (Intel Xeon).", "Together these used 24 vCPU-minutes."]}}